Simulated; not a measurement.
{"formula": "LaMgCuGa", "space_group": "F-43m", "property": "orbital make-up of the electronic states", "method": {"name": "r²SCAN, with Löwdin's projections of the states", "program": "our DFT code", "known_error": "In our tests on 61 crystals, our DFT code and VASP agreed within 0.05 eV on a centre and 1 point on a share nine times in ten, but another choice of orbitals often changes a share by 10 to 60% of itself, and typically moves a centre by 0.1 eV, or by 0.3 for an early metal's d and 0.7 for a metal's p."}, "notes": ["Our DFT code projects the states on free atoms' orbitals, made orthogonal by Löwdin's method, and our own script averages over energy, so counts and shares are approximate.", "A shell's centre is the mean energy of the middle 80% of its filled states, over all its element's atoms, and its marks are the means around their 10% and 90% points. Its count includes its share of the bonds, so a formally empty shell has one too.", "Energies are from the Fermi level, and states are counted down to −12 eV, or −17 for La 5d, Ga 4s and Ga 4p. A shell may have gaps between its marks, so its centre is a mean and needn't be a level. Weight in a distant band can pull a mark far out, and the centre too.", "Densities of states are of both spins, and are converged to about 5%, except beside narrow peaks and in dips. Those at the Fermi level are averaged over about 0.1 eV, so beside a steep edge they take in its tail.", "The rest of the states lies in shells that aren't named, such as most elements' outer s, or in no orbital, as between the atoms. Most metals' empty p shells aren't projected on, so their neighbours' counts and shares take in part of that weight.", "The d shell of La is wide enough to take in part of the neighbours' states, so its weight in the filled states and at the Fermi level can be too high.", "The f shell of La is empty in the free atom, so its count is mixed in from other states, and its weight in the filled states and at the Fermi level depends much on the projection."], "structure": {"cell": {"a": 6.994}, "sites": [["La", "4a", 0, 0, 0], ["Mg", "4b", 0.5, 0.5, 0.5], ["Cu", "4c", 0.25, 0.25, 0.25], ["Ga", "4d", 0.75, 0.75, 0.75]], "relaxed_in": "r²SCAN", "starting_structure": "a calculated one from the Alexandria database"}, "values": {"filled_shells": {"La 5d": {"electrons_per_atom": 2.8, "centre_eV": -2.26, "lower_mark_eV": -5.2, "upper_mark_eV": -0.6}, "La 4f": {"electrons_per_atom": 0.2, "centre_eV": -1.48, "lower_mark_eV": -3.3, "upper_mark_eV": -0.2}, "Cu 3d": {"electrons_per_atom": 9.7, "centre_eV": -2.85, "lower_mark_eV": -3.2, "upper_mark_eV": -2.4}, "Ga 4s": {"electrons_per_atom": 1.3, "centre_eV": -6.11, "lower_mark_eV": -7.0, "upper_mark_eV": -3.2}, "Ga 4p": {"electrons_per_atom": 2.5, "centre_eV": -1.97, "lower_mark_eV": -4.2, "upper_mark_eV": -0.5}}, "states_at_the_fermi_level_per_eV_per_atom": 0.41, "mean_states_per_eV_per_atom_in_ranges_from_the_fermi_level": {"−1.5 to 0 eV": 0.53, "−0.3 to 0 eV": 0.35, "0 to 0.3 eV": 0.51, "0 to 1.5 eV": 0.45}, "shares_at_the_fermi_level_percent": {"La 5d": 39, "Ga 4p": 30, "La 4f": 6, "Cu 3d": 5, "Ga 4s": 1, "the rest": 19}, "states_at_the_fermi_level_per_eV_per_atom_of_its_element": {"La 5d": 0.64, "La 4f": 0.1, "Cu 3d": 0.082, "Ga 4s": 0.023, "Ga 4p": 0.5}}, "ground_state": {"method": "r²SCAN", "program": "our DFT code", "energy_above_hull_meV_per_atom": 106, "magnetic_order": "none"}, "notes_on_the_results": {"notes": ["Within 1.5 eV of the Fermi level the density of states, per eV and atom and averaged over about 0.1 eV, is highest (1.07) at −1.00 eV. It stays above half of that from −1.23 to −0.78 eV. Within 1.5 eV of the Fermi level it is lowest (0.25) at +0.50 eV."]}, "run_times": {"this_property": ["Our DFT code, r²SCAN single point with density of states (4 atoms, 9×9×9 k-mesh, 16×16×16 k-mesh for the density of states): 22 s on 4 vCPUs (AMD EPYC)."]}}